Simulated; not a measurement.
{"formula": "Cu3MoTe4", "space_group": "P-43m", "property": "magnetic ground state among collinear orders", "method": {"name": "r²SCAN+rVV10", "program": "dft", "known_error": "On metals with no moment on V to Ni or in an f shell in our tests, it told rightly whether a magnet has a net moment or is an antiferromagnet in 4 of 7, gave moments to 7 of 18 that have no magnetic order, and made weak magnets' moments several times too large. Its competing phases and elements may have used any of our builds. Put on one zero, their energies agreed within 0.13 meV per atom in nine of ten, but about one magnetic run in fifty ended in another state."}, "notes": ["The moments are spins alone, and a site's is that within a sphere whose radius is about 0.4 of its atom's shortest bond.", "The values with spin–orbit coupling rest on a further run, with no atom moved and the spins started along c. All the others leave it out.", "The polarisation is averaged over about 0.1 eV.", "r²SCAN+rVV10 can give a metal moments that are too large, or that the real one lacks, and can choose the wrong order."], "caution": "Some of these results are doubtful; see the notes after them.", "structure": {"cell": {"a": 5.871}, "sites": [["Cu", "3c", 0, 0.5, 0.5], ["Mo", "1b", 0.5, 0.5, 0.5], ["Te", "4e", 0.2424, 0.2424, 0.2424]], "relaxed_in": "r²SCAN+rVV10", "starting_structure": "a calculated one, made by putting other elements into a structure from the Materials Project or the Crystallography Open Database and relaxing it with the learned potential PET-OMat"}, "values": {"magnetic_order": "ferromagnetic", "kind_of_order_is_decided_in_this_method": true, "net_moment_μB_per_formula_unit": 1.0, "magnetisation_T": 0.058, "site_moments_μB": {"Mo": 0.78}, "spin_polarisation_at_fermi_level_percent": 100, "whole_band_gap_of_the_insulating_spin_eV": 1.03, "with_spin_orbit": {"sizes_of_spin_moments_μB": {"Mo": 0.77}, "net_spin_moment_μB_per_formula_unit": 1.0}, "without_it_on_the_same_k_points": {"sizes_of_spin_moments_μB": {"Mo": 0.77}, "net_spin_moment_μB_per_formula_unit": 1.0}, "list_of_orders": [{"order": "parallel spins", "energy_meV_per_magnetic_atom": 0}, {"order": "spins opposed in 1/6 of the Mo–Mo pairs at 5.87 Å", "energy_meV_per_magnetic_atom": 20}, {"order": "spins opposed in 1/3 of the Mo–Mo pairs at 5.87 Å", "energy_meV_per_magnetic_atom": 35}, {"order": "spins opposed in all of the Mo–Mo pairs at 5.87 Å", "energy_meV_per_magnetic_atom": 49}]}, "ground_state": {"method": "r²SCAN+rVV10", "program": "dft", "energy_above_hull_meV_per_atom": 53}, "notes_on_the_results": {"notes": ["By their coarse meshes of k-points, the list's energies can be several meV off.", "This is the lowest state found from ten collinear starts. The list's distances and energies, per Mo, are from rougher runs with fewer k-points, on the structure relaxed from parallel spins. With the two compared states relaxed and with the full k-points, the best other state of short period (spins opposed in 1/3 of the pairs at 5.87 Å) lies 26 meV per Mo higher. An order that turns over less often, as with two layers up and two down, or unevenly, as with one spin in four, lies closer to parallel spins, at +19.7 meV per Mo with the full k-points, but isn't counted as the best other state. The list leaves out further states, from +53 up.", "The best other state, which lay at +35 meV per Mo in the rougher runs, has relaxed into a structure that differs from the ground state's by a strain of up to 1.6%. A start with parallel spins that is relaxed from there reaches no clearly lower form.", "The Mo ions lie on a symmetry axis and, by a rough count from the net moment, may have their d level partly filled. Uniform strains that split it led to no clearly lower state, but no run started from a Jahn–Teller distortion that alternates from ion to ion. So r²SCAN+rVV10 could have missed a gap that needs such a distortion, or an order of the orbitals or charges.", "It is a half-metal, with its gap in the minority spin."]}}